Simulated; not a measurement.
{"formula": "YAgTe2", "space_group": "P-42_1m", "property": "point defect", "of": {"defect": "interstitial Ag"}, "method": {"name": "DD-RSH-CAM supercell at one k-point, with the atoms held where r²SCAN+rVV10 left them after a search in PBEsol, and corrected for its size", "program": "VASP 6.6.1, with our DFT code for the band gap and the permittivities, and pydefect 0.10.1 for the correction", "known_error": "This sort of defect wasn't checked systematically, but donors' levels deeper than 0.1 eV were 0.4 eV from measured ones on average, and anion vacancies' 0.2 eV."}, "notes": ["Charges from +3 to −1 were calculated, in a supercell of 48 atoms whose images lie 10.1 Å apart. There, at one mean-value k-point, away from Γ, VASP relaxed 13 defect structures with PBEsol, and then, with r²SCAN+rVV10, the best at each charge that the defect held. A relaxation stops, often at its first step in the second functional, once it is predicted to gain under 4 meV more in the first or 8 meV in the second, and that gain is counted. One that runs out of steps may have up to 50 meV left. The size correction (after Kumagai and Oba) uses a static permittivity of 16.3 to 17.8 by axis.", "Where Ag has a partly filled d or f shell, its levels are less sure, since its structures and spins come from semilocal functionals, and a hybrid too can misplace such a shell.", "Only its likeliest places were calculated, so a lower one may have been missed. Only the nearest neighbours are listed, so longer bonds may be left out.", "A shallow level's depth isn't the hybrid's own, since the model takes its mass and permittivity from the study in r²SCAN.", "The remaining notes are on the crystal's structure and ground state.", "r²SCAN+rVV10 puts Cu's and Ag's filled d levels too high, so such a compound's gap is typically 0.6 to 1.1 eV too narrow, and can close."], "caution": "The crystal's structure or ground state is in some doubt; see the notes after the results.", "structure": {"cell": {"a": 7.114, "c": 4.633}, "sites": [["Ag", "2a", 0, 0, 0], ["Y", "2c", 0, 0.5, 0.2001], ["Te", "4e", 0.2026, 0.7026, 0.7129]], "relaxed_in": "r²SCAN+rVV10", "starting_structure": "a calculated one from the Materials Project"}, "values": {"host_band_gap_eV": 1.51, "stable_charges": [1, 0], "transition_levels": [{"charges": "+1/0", "above_valence_band_eV": 1.49, "below_conduction_band_eV": 0.02, "kind": "shallow donor"}]}, "ground_state": {"method": "r²SCAN+rVV10", "program": "our DFT code", "energy_above_hull_meV_per_atom": 2, "magnetic_order": "none"}, "notes_on_the_results": {"notes": ["VASP then ran DD-RSH-CAM on three of the defect's structures and on the perfect cell, with the atoms held. Those are the states that were stable in r²SCAN or might become so, with any other spin that lay lowest in PBEsol but that neither of the two could hold, and the hybrid hasn't tested any other charge. The valence-band top is the perfect cell's highest level, moved by r²SCAN's step from its k-point to the true top, and the gap of 1.5 eV is DD-RSH-CAM's by our DFT code. These values leave out spin–orbit coupling, which narrows the ground state's gap by 0.03 eV. DD-RSH-CAM's share of exact exchange falls from 100% at short range to 10% at long range, which is the inverse of the crystal's electronic permittivity, and is half way between at 0.4 Å.", "As the Fermi level rises through the gap, the defect's charge goes from +1 to 0. (+1/0) is shallow: no deeper state of its electron was found, and a hydrogen-like model with a calculated band mass of 0.46 free-electron masses binds it by roughly 0.021 eV. No negative state was found to be stable in the gap.", "Counting from the valence-band top, the study from r²SCAN+rVV10's energies, in HSE06's gap of 1.4 eV, has (+1/0) shallow, about 0.021 eV from the conduction-band bottom by a hydrogen-like model.", "At a charge of +1, it has 4 Te at 2.76 to 2.96 Å and 2 Ag at 2.83 Å, and one Ag atom has moved 1.0 Å away from it.", "These further numbers aren't settled. Another state at a charge of 0 isn't counted, since some of the charge is in a band. If it is counted, then by DD-RSH-CAM's own states, at +1 and 0, (+1/0) lies 0.05 eV inside the conduction band. The energy of so spread an electron depends on the cell. At its one k-point, the perfect crystal's lowest empty level lies 0.33 eV above the conduction-band bottom, and the electron gains up to 0.17 eV by exchange with itself.", "The remaining notes are on the crystal's structure and ground state.", "Only estimates put some other structures of this formula higher, so one may still be lower. They rest on stored DFT results in our DFT code's r²SCAN, shifted by a fit to the scale of our DFT code's r²SCAN+rVV10. Only the shift depends on structures that a learned potential relaxed."]}, "run_times": {"this_property": ["Our DFT code, r²SCAN DFPT permittivity and Born charges with their ground state (8 atoms, 90 k-points, further k-points of its own for the field's response): 39 s on 16 vCPUs (AMD EPYC).", "Our DFT code, RPA@r²SCAN dielectric matrix at one q-point with its ground state (8 atoms, 2 k-points, 978 empty bands, 150 eV screening cutoff): 17 s on 16 vCPUs (AMD EPYC).", "Our DFT code, DD-RSH-CAM single point (8 atoms, 64 k-points): 34 s on 16 vCPUs (AMD EPYC 9R45).", "Our DFT code, DD-RSH-CAM's screened stand-in single point with band energies (8 atoms, 64 k-points, bands at 2 k-points): 42 s on 16 vCPUs (AMD EPYC 9R45).", "Our DFT code, r²SCAN single point, 2 runs (8 atoms): 10 s (48 k-points) and 25 s (160 k-points) on 4 vCPUs.", "Our DFT code, r²SCAN single point with band energies, 5 runs (8 atoms): from 9 s (48 k-points, bands at 6 k-points) to 16 s (48 k-points, bands at 46 k-points) on 4 vCPUs, summing to 64 s.", "Our DFT code, HSE06 single point with band energies (8 atoms, 64 k-points, bands at 2 k-points): 65 s on 16 vCPUs (AMD EPYC).", "Our DFT code, r²SCAN DFPT Γ-point phonons, permittivity and Born charges with their ground state (8 atoms, 90 k-points, further k-points of its own for the field's response): 65 s on 16 vCPUs (AMD EPYC).", "pydefect, finite-size charge corrections, 14 runs: 2 to 3 s each on 4 vCPUs, summing to 30 s.", "Its runs, timed or not, include those on the perfect crystal, and the semilocal search for the defect's structures."]}}